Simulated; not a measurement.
{"formula": "HfZrTiNi2Pd2As4", "space_group": "Pm", "property": "Bader charges", "method": {"name": "r²SCAN, with Bader's analysis of the density", "program": "our DFT code", "known_error": "In our tests on over 100 crystals, our DFT code's and VASP's mean charges of an element differed by 0.01 e in the median, and by about 0.3 e at most, in perchlorates, where our DFT code's match a calculation with all the electrons."}, "notes": ["Sites are numbered by element in the order of the structure's list, and are given only where an element's atoms differ by 0.05 e or more.", "A Bader charge is not an oxidation state: in a salt it's usually smaller, and in an alloy it also counts how the atoms share the space.", "Our own script averages the atoms' charges, and gives any maximum of the density on a bond between two like atoms of a non-metal or metalloid to those atoms.", "Electrons between the atoms, as in an electride, count as an atom's unless the density has a maximum there.", "The values leave out spin–orbit coupling."], "values": {"mean_charges_e": {"Hf": 1.73, "Zr": 1.69, "Ti": 1.41, "Ni": -0.13, "Pd": -0.48, "As": -0.9}, "charges_of_unlike_sites_e": {"Pd1": -0.41, "Pd2": -0.55, "As1": -0.67, "As2": -0.86, "As3": -1.1, "As4": -0.98}, "mean_basin_volumes_Å3": {"Hf": 13.3, "Zr": 13.7, "Ti": 10.7, "Ni": 13.0, "Pd": 17.9, "As": 20.5}}, "structure": {"cell": {"a": 6.389, "b": 3.814, "c": 7.468, "beta": 91.13}, "sites": [["Hf", "1a", 0, 0, 0], ["Zr", "1b", 0.4419, 0.5, 0.4987], ["Ti", "1a", 0.5054, 0, 0.8645], ["Ni", "1a", 0.1136, 0, 0.633], ["Ni", "1b", 0.833, 0.5, 0.7387], ["Pd", "1a", 0.6072, 0, 0.2488], ["Pd", "1b", 0.3167, 0.5, 0.1231], ["As", "1a", 0.1787, 0, 0.3241], ["As", "1a", 0.7406, 0, 0.574], ["As", "1b", 0.2118, 0.5, 0.798], ["As", "1b", 0.7162, 0.5, 0.0411]], "relaxed_in": "r²SCAN", "starting_structure": "a calculated one from the Open Quantum Materials Database"}, "ground_state": {"method": "r²SCAN", "program": "our DFT code", "energy_above_hull_meV_per_atom": 29, "magnetic_order": "none"}, "run_times": {"this_property": ["Our DFT code, r²SCAN single point with Bader charges (11 atoms, 480 k-points): 63 s on 16 vCPUs (Intel Xeon)."]}}